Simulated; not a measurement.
{"formula": "Pd2MoO6", "space_group": "P4_2/mnm", "property": "band gap and magnetic moments under pressure", "method": {"name": "r²SCAN, from cells of slightly less and more volume with the shape and atoms relaxed, at 0 K", "program": "dft", "known_error": "In our tests of r²SCAN on nine mostly stiff crystals without moments, the gap's dE/d ln V was on average 1.0 eV from the measured one and its dE/dP 7 meV per GPa, though a soft crystal's error per GPa can be many times that, and those tests say nothing of a magnet's slopes."}, "notes": ["The remaining notes are on the crystal's structure and ground state.", "r²SCAN can choose the wrong magnetic order, or give one to a crystal that really has none."], "caution": "The crystal's structure or ground state is in some doubt; see the notes after the results.", "structure": {"cell": {"a": 4.663, "c": 9.233}, "sites": [["Pd", "4e", 0, 0, 0.3331], ["Mo", "2a", 0, 0, 0], ["O", "4f", 0.297, 0.297, 0], ["O", "8j", 0.3114, 0.3114, 0.3407]], "relaxed_in": "r²SCAN", "starting_structure": "a calculated one from the Alexandria database"}, "values": {"gap_slope_with_pressure_meV_per_GPa": -12.5, "gap_slope_with_log_volume_eV": 2.41, "least_direct_gap_slope_with_log_volume_eV": 3.4, "log_moment_slope_with_log_volume": 3.64, "hydrostatic_bulk_modulus_GPa": 193}, "ground_state": {"method": "r²SCAN", "program": "dft", "energy_above_hull_meV_per_atom": 95, "band_gap_eV": 0.19, "magnetic_order": "antiferromagnetic"}, "notes_on_the_results": {"notes": ["With 1% less and more volume (steps of 0.01 in ln V), and the shape and atoms relaxed, in the same magnetic order, the pressure changes by +1.98 and −1.87 GPa, which is a bulk modulus of 193 GPa. Each 1% of volume changes a by 0.47% and c by 0.07%.", "The r²SCAN gap changes by −24 meV when squeezed and by +25 meV when stretched, so dE/d ln V is 2.41 eV and dE/dP is −12.5 meV per GPa.", "The least direct gap changes by −34 meV when squeezed and by +34 meV when stretched, so its dE/d ln V is 3.40 eV and its dE/dP is −17.6 meV per GPa.", "The integral of the spin density's size, which is 0.12 μB per atom, changes by −3.69% when squeezed and by +3.58% when stretched, so d ln m/d ln V is 3.64.", "The remaining notes are on the crystal's structure and ground state.", "Without a U, the gap in r²SCAN of a compound with moments on an open d shell can be several times too narrow."]}, "run_times": {"this_property": ["r²SCAN relaxation in a fixed cell, 5 runs (18 atoms, 192 k-points, spin-polarised): from 17 s (2 steps) to 40 s (4 steps) on 16 vCPUs (Intel Xeon), summing to 2.5 min.", "r²SCAN single point with band energies, 3 runs (18 atoms, 192 k-points, bands at 68 k-points, spin-polarised): 29 to 40 s each on 16 vCPUs (Intel Xeon), summing to 1.8 min.", "Together these used 68 vCPU-minutes."]}}